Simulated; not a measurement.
{"layers_of": "H", "formula": "H", "series": "Only the coverage changes.", "face": "γ-TiAl(110)", "about": "Part of a network of reactions for the thermal atomic layer deposition of TiAl on itself. The slab was cut from the crystal at rev-vdW-DF2's lattice (a = 2.808, c = 4.064 Å), and is 8.4 Å thick, with its lowest 57% of atoms held and Al outermost. Its indices are those of the usual four-atom cell, whose a is √2 times that one. In rev-vdW-DF2 it had the lowest surface energy, by only 1 to 3%, of 8 endings of 5 low-index faces that aren't polar, each in its smallest cell, at chemical potentials midway between those of the film's equilibria with its two neighbouring solids. In rev-vdW-DF2's tests of this slab with Cl, CO and an adatom, a finer k-mesh than the energies' moved an energy of adsorption by up to 0.02 eV (1.3%), a wider cell (where the site was the same) by 0.02 eV (1.4%), and more held layers by 0.09 eV (6.0%), where the percentages are of those energies' mean size. The film is taken to be this form of the crystal, though it may grow in another, or be amorphous. The clean slab has no moment in rev-vdW-DF2, but r²SCAN+rVV10 has a magnetic state that is 5 meV an atom lower, which isn't used.", "method": "Plane-wave PAW DFT in our DFT code. rev-vdW-DF2 made the structures and vibrations, from starts that learned potentials proposed, and r²SCAN+rVV10, optB88-vdW and RPBE are single points on those structures. optB88-vdW is close kin to rev-vdW-DF2, so their agreement shows little. RPBE has no dispersion, so it binds large fragments too weakly, to the slab and to each other. A star marks what is adsorbed. Energies are electronic, with no zero-point energy unless they say so. PET-MAD ran with D3 dispersion. The slab is Al48Ti36, with its lowest 48 atoms held, in a cell of 1.37 nm² by 22.5 Å, with a dipole correction. Its k-mesh is 2×2 shifted for structures and 3×3 for energies, which are extrapolated from a Gaussian smearing of 0.2 eV. Each energy had a search for lower electronic states. rev-vdW-DF2's also tested for a magnet, and the other methods have spin only where it found one. Each layer is the lowest that was found with every copy whole and touching the slab, and with no atom of the slab over about 1.8 Å from its site. It has to repeat with the cell, so an order that doesn't fit is missed. Copies may not come within bonding distance, of about 1.25 single bonds, except by metal, Si or B atoms, or as bare P. Nothing here tests a layer against breaking up, or against a compound of the film.", "known_errors": ["Against 9 binding energies of H, O and small molecules on Ru, Rh and Ir, derived from measurements, the mean absolute error was 0.33 eV (29% of the mean size) in rev-vdW-DF2, 0.49 (43%) in r²SCAN+rVV10, 0.33 (29%) in optB88-vdW and 0.29 (25%) in RPBE. In rev-vdW-DF2, all of them were too strong. RPBE's error is mostly that of NH₃ and two alkanes, which it binds too weakly or not at all. In rev-vdW-DF2, 7 differences between them of over 0.2 eV (0.61 on average) were 25% off, and 100% had the right sign. So rev-vdW-DF2 missed our pass mark (0.2 eV and 25%, with differences under 50% off and 85% right in sign). Trends between faces are barely tested. No measured case had a halogen, a precursor or a large ligand, or was on Mo or a compound.", "Against the 7 densest layers seen in vacuum on Ru and Rh, the mean absolute error was 0.10 of a layer (17% of the mean size) in rev-vdW-DF2, 0.14 (23%) in r²SCAN+rVV10, 0.10 (17%) in optB88-vdW and 0.08 (14%) in RPBE. Ours end where one more molecule binds by under 30 kT, partly at assumed temperatures, and Cl's and Br's were 56% and 31% too dense in rev-vdW-DF2, though slow sticking may limit the measured ones. Against 2 measured falls of binding with coverage on Ru, the mean absolute error was 0.18 eV (41% of the mean size) in rev-vdW-DF2, 0.15 (34%) in r²SCAN+rVV10, 0.18 (40%) in optB88-vdW and 0.07 (16%) in RPBE. So rev-vdW-DF2 met our pass mark (20% in the layers, and 0.2 eV and 50% in the falls). No measured case was of a large ligand, or on Mo or a compound.", "For 42 random fragments and faces, a search twice as long from another seed differed by 0.010 eV a copy on average over 216 counts (4% of their mean change with coverage), and 0.24 at worst, where no atom of the slab had moved by over 0.8 Å. Where one had, it was 0.037 eV a copy on average over 69 counts (11% of their mean change with coverage), and 0.23 at worst.", "In 54 random cases with no spin in the narrower cells, VASP's r²SCAN+rVV10 gave the changes in a copy's mean energy with coverage within 0.011 eV of this program's on average (2.4% of their mean size), and 0.05 eV at worst."], "search": "At each count the learned potential PET-MAD began 64 to 80 relaxations, of ordered and random arrangements and of changes to the lowest. Another learned potential also ranked the lowest, with short anneals. DFT relaxed up to 4 of each count, and a lower one may exist.", "reaction": "½ H2(g) → H*", "how_to_read": "A further copy's energy is the mean for those added since the row before. Structures have z from the clean slab's highest atom. Only the last listed copy vibrates, with everything else still, and it needn't be a typical one.", "clean_face_in_rev-vdW-DF2": {"sides_Å": [[12.19, 0.0], [-4.06, 11.23]], "repeats_of_its_smallest_cell": 12, "work_function_eV": 4.29, "highest_atoms_Å": "Ti 6.10 0.00 -1.32; Ti 2.03 0.00 -1.32; Ti 10.16 0.00 -1.32; Ti 6.09 2.81 -1.32; Ti 2.03 2.81 -1.32; Ti 10.16 2.81 -1.32; Ti 6.09 5.62 -1.32; Ti 2.03 5.62 -1.32; Ti -2.03 5.62 -1.32; Ti 6.09 8.43 -1.32; Ti 2.03 8.43 -1.32; Ti -2.03 8.42 -1.32; Al 8.13 1.40 0.00; Al 4.06 1.40 0.00; Al 0.00 1.40 0.00; Al 8.13 4.21 0.00; Al 4.06 4.21 0.00; Al 0.00 4.21 0.00; Al 8.13 7.02 0.00; Al 4.06 7.02 0.00; Al 0.00 7.02 0.00; Al 8.13 9.83 0.00; Al 4.06 9.83 0.00; Al 0.00 9.83 0.00"}, "layers": [{"copies": 1, "per_nm²": 0.7, "in_rev-vdW-DF2": {"copies_by_their_bonds": {"H to 1 Al and 2 Ti": 1}, "bonds_to_the_slab_Å": {"H–Al": "1.89", "H–Ti": "1.91"}, "mean_bader_charge_e": -0.81, "work_function_eV": 4.25, "largest_move_of_a_slab_atom_Å": 0.13, "the_last_copy's_wavenumbers_cm-1": "604 1011 1230", "structure_Å": "H 5.83 4.21 0.01"}}, {"copies": 3, "per_nm²": 2.2, "mean_of_all_copies_eV": {"rev-vdW-DF2": -0.58, "r²SCAN+rVV10": -0.65, "optB88-vdW": -0.56, "RPBE": -0.41}, "in_rev-vdW-DF2": {"copies_by_their_bonds": {"H to 1 Al and 2 Ti": 3}, "bonds_to_the_slab_Å": {"H–Al": "1.86 to 1.88", "H–Ti": "1.91 to 1.92"}, "to_the_nearest_other_copy_Å": "4.94 to 5.46", "mean_bader_charge_e": -0.81, "work_function_eV": 4.18, "largest_move_of_a_slab_atom_Å": 0.17, "the_last_copy's_wavenumbers_cm-1": "681 1017 1230", "structure_Å": "H -2.33 9.79 0.01; H 10.49 4.23 0.01; H 5.79 7.01 0.01"}}, {"copies": 6, "per_nm²": 4.4, "mean_of_all_copies_eV": {"rev-vdW-DF2": -0.55, "r²SCAN+rVV10": -0.63, "optB88-vdW": -0.53, "RPBE": -0.39}, "in_rev-vdW-DF2": {"copies_by_their_bonds": {"H to 1 Al and 2 Ti": 6}, "bonds_to_the_slab_Å": {"H–Al": "1.84 to 1.92", "H–Ti": "1.90 to 1.92"}, "to_the_nearest_other_copy_Å": "2.78 to 4.79", "mean_bader_charge_e": -0.83, "work_function_eV": 4.07, "largest_move_of_a_slab_atom_Å": 0.19, "the_last_copy's_wavenumbers_cm-1": "528 1026 1261", "structure_Å": "H 6.38 6.99 -0.02; H 5.72 1.40 0.00; H 10.51 4.19 0.01; H 10.53 1.41 0.00; H 1.80 7.07 -0.03; H -2.20 9.80 -0.03"}}, {"copies": 9, "per_nm²": 6.6, "mean_of_all_copies_eV": {"rev-vdW-DF2": -0.5, "r²SCAN+rVV10": -0.57, "optB88-vdW": -0.48, "RPBE": -0.33}, "in_rev-vdW-DF2": {"copies_by_their_bonds": {"H to 1 Al and 2 Ti": 8, "H to 2 Al and 2 Ti": 1}, "bonds_to_the_slab_Å": {"H–Al": "1.85 to 1.98", "H–Ti": "1.89 to 1.92"}, "to_the_nearest_other_copy_Å": "2.79 to 3.86", "mean_bader_charge_e": -0.84, "work_function_eV": 3.94, "largest_move_of_a_slab_atom_Å": 0.17, "the_last_copy_is_bonded": "H to 1 Al and 2 Ti", "the_last_copy's_wavenumbers_cm-1": "601 985 1229", "structure_Å": "H 9.88 4.15 -0.01; H -2.03 9.83 -0.05; H 5.77 1.37 -0.02; H 6.42 7.05 -0.02; H 1.69 7.03 -0.01; H 2.31 4.28 -0.01; H 10.49 1.40 -0.01; H 6.29 9.84 -0.01; H 1.83 9.82 -0.01"}}, {"copies": 12, "per_nm²": 8.8, "mean_of_all_copies_eV": {"rev-vdW-DF2": -0.44, "r²SCAN+rVV10": -0.51, "optB88-vdW": -0.41, "RPBE": -0.26}, "in_rev-vdW-DF2": {"copies_by_their_bonds": {"H to 1 Al and 2 Ti": 12}, "bonds_to_the_slab_Å": {"H–Al": "1.84 to 1.85", "H–Ti": "1.91"}, "to_the_nearest_other_copy_Å": "2.81", "mean_bader_charge_e": -0.85, "work_function_eV": 3.82, "largest_move_of_a_slab_atom_Å": 0.07, "the_last_copy's_wavenumbers_cm-1": "767 971 1214", "structure_Å": "H 9.92 4.21 -0.04; H 1.79 4.21 -0.04; H -2.27 9.83 -0.04; H 5.86 4.21 -0.04; H 1.79 7.02 -0.04; H -2.27 7.02 -0.04; H 5.86 9.83 -0.04; H 9.92 1.40 -0.04; H 1.80 1.40 -0.04; H 5.86 7.02 -0.04; H 5.86 1.40 -0.04; H 1.79 9.83 -0.04"}}, {"copies": 15, "per_nm²": 11.0, "mean_of_all_copies_eV": {"rev-vdW-DF2": -0.38, "r²SCAN+rVV10": -0.44, "optB88-vdW": -0.38, "RPBE": -0.24}, "in_rev-vdW-DF2": {"copies_by_their_bonds": {"H to 1 Al and 2 Ti": 11, "H to 1 Al": 3, "H to 2 Al and 2 Ti": 1}, "bonds_to_the_slab_Å": {"H–Al": "1.60 to 1.99", "H–Ti": "1.90 to 1.93"}, "to_the_nearest_other_copy_Å": "2.69 to 2.84", "mean_bader_charge_e": -0.82, "work_function_eV": 4.58, "largest_move_of_a_slab_atom_Å": 0.39, "the_last_copy_is_bonded": "H to 1 Al and 2 Ti", "the_last_copy's_wavenumbers_cm-1": "513 1002 1253", "structure_Å": "H 0.17 1.41 1.98; H 2.12 4.23 -0.04; H 5.79 1.39 0.01; H 5.86 7.03 -0.03; H 2.03 1.38 -0.02; H 2.21 7.07 -0.01; H 5.99 9.86 -0.01; H -2.17 9.79 -0.03; H 4.07 7.07 1.98; H 1.87 9.84 -0.01; H 3.91 1.38 1.97; H 10.46 1.43 0.02; H 5.93 4.20 -0.01; H 10.38 4.22 -0.01; H -2.19 6.97 -0.04"}}, {"copies": 18, "per_nm²": 13.1, "mean_of_all_copies_eV": {"rev-vdW-DF2": -0.33, "r²SCAN+rVV10": -0.37, "optB88-vdW": -0.33, "RPBE": -0.2}, "in_rev-vdW-DF2": {"copies_by_their_bonds": {"H to 1 Al and 2 Ti": 8, "H to 1 Al": 6, "H to 2 Al and 2 Ti": 4}, "bonds_to_the_slab_Å": {"H–Al": "1.60 to 2.02", "H–Ti": "1.91 to 1.93"}, "to_the_nearest_other_copy_Å": "2.68 to 2.82", "mean_bader_charge_e": -0.78, "work_function_eV": 5.22, "largest_move_of_a_slab_atom_Å": 0.37, "the_last_copy_is_bonded": "H to 1 Al", "the_last_copy's_wavenumbers_cm-1": "419 481 1796", "structure_Å": "H -2.04 9.81 -0.05; H 4.19 7.15 1.91; H 0.12 1.53 1.91; H 1.75 9.79 0.01; H 2.02 1.43 -0.04; H -2.14 6.99 -0.03; H 2.30 7.06 0.00; H 5.97 1.37 -0.03; H -0.17 9.79 1.95; H 7.96 4.17 1.95; H 9.89 4.17 0.01; H 6.09 4.19 -0.05; H 4.25 4.13 1.94; H 2.32 4.25 0.01; H 6.10 7.05 -0.04; H 10.42 1.44 0.00; H 6.38 9.86 0.01; H 8.31 9.75 1.95"}}, {"copies": 24, "per_nm²": 17.5, "mean_of_all_copies_eV": {"rev-vdW-DF2": -0.26, "r²SCAN+rVV10": -0.31, "optB88-vdW": -0.27, "RPBE": -0.13}, "in_rev-vdW-DF2": {"copies_by_their_bonds": {"H to 1 Al and 2 Ti": 11, "H to 1 Al": 7, "H to 2 Al and 1 Ti": 5, "H to 2 Al and 2 Ti": 1}, "bonds_to_the_slab_Å": {"H–Al": "1.58 to 1.98", "H–Ti": "1.82 to 2.01"}, "to_the_nearest_other_copy_Å": "1.94 to 2.73", "copies_under_a_slab_atom": 2, "mean_bader_charge_e": -0.76, "work_function_eV": 5.29, "largest_move_of_a_slab_atom_Å": 0.6, "the_last_copy_is_bonded": "H to 1 Al and 2 Ti", "the_last_copy's_wavenumbers_cm-1": "691 1046 1215", "structure_Å": "H -1.91 6.99 -0.02; H 6.44 4.13 -0.05; H 1.77 4.12 -0.08; H -0.13 7.11 2.03; H 1.56 7.03 -0.08; H 6.48 7.05 -0.08; H 6.21 1.45 -0.04; H -0.12 8.48 -0.30; H 1.89 1.45 -0.06; H 5.20 5.63 0.31; H 2.90 5.64 0.32; H 6.54 9.90 -0.05; H 8.33 9.78 1.93; H 4.05 4.01 1.75; H 5.14 8.57 0.33; H -1.97 9.89 -0.01; H 4.04 7.10 1.87; H -0.15 9.88 2.02; H 2.89 8.57 0.34; H 1.58 10.00 -0.03; H 8.24 4.14 1.96; H 0.04 1.53 1.94; H 10.39 1.39 -0.03; H 10.08 4.17 -0.06"}}, {"copies": 30, "per_nm²": 21.9, "mean_of_all_copies_eV": {"rev-vdW-DF2": -0.21, "r²SCAN+rVV10": -0.25, "optB88-vdW": -0.22, "RPBE": -0.07}, "in_rev-vdW-DF2": {"copies_by_their_bonds": {"H to 1 Al and 2 Ti": 10, "H to 1 Al": 9, "H to 2 Al and 1 Ti": 7, "H to 2 Al and 2 Ti": 3, "H to 2 Al": 1}, "bonds_to_the_slab_Å": {"H–Al": "1.57 to 2.02", "H–Ti": "1.82 to 2.12"}, "to_the_nearest_other_copy_Å": "1.95 to 2.68", "copies_under_a_slab_atom": 4, "mean_bader_charge_e": -0.75, "work_function_eV": 5.58, "largest_move_of_a_slab_atom_Å": 0.78, "the_last_copy_is_bonded": "H to 2 Al and 1 Ti", "the_last_copy's_wavenumbers_cm-1": "934 1180 1199", "structure_Å": "H 9.25 0.07 0.32; H 8.26 4.19 1.99; H 6.96 0.12 0.35; H 8.25 5.62 -0.36; H 0.09 1.34 1.94; H -0.21 4.17 1.85; H 6.44 4.13 -0.03; H 5.55 1.60 -0.14; H 6.50 9.83 -0.08; H 4.07 9.81 1.82; H -2.15 7.09 -0.06; H 8.36 6.74 2.04; H 1.62 4.24 -0.10; H 1.84 1.33 -0.09; H 8.31 9.22 1.60; H 6.73 7.11 -0.09; H 5.21 8.33 0.28; H 1.58 9.84 -0.08; H -0.27 7.06 1.87; H 4.34 4.11 1.71; H 3.90 1.50 1.95; H 2.92 8.31 0.31; H 3.06 2.87 0.16; H -2.05 9.84 -0.12; H 1.50 7.02 -0.13; H 2.97 5.74 0.32; H -0.26 9.93 1.85; H 10.49 1.50 -0.10; H 10.09 4.17 -0.05; H 5.26 5.83 0.32"}}, {"copies": 32, "per_nm²": 23.4, "mean_of_all_copies_eV": {"rev-vdW-DF2": -0.2, "r²SCAN+rVV10": -0.24, "optB88-vdW": -0.21, "RPBE": -0.06}, "in_rev-vdW-DF2": {"copies_by_their_bonds": {"H to 1 Al": 10, "H to 1 Al and 2 Ti": 10, "H to 2 Al and 1 Ti": 9, "H to 2 Al and 2 Ti": 2, "H to 1 Al and 1 Ti": 1}, "bonds_to_the_slab_Å": {"H–Al": "1.57 to 2.00", "H–Ti": "1.81 to 2.02"}, "to_the_nearest_other_copy_Å": "1.80 to 2.70", "copies_under_a_slab_atom": 4, "mean_bader_charge_e": -0.74, "work_function_eV": 5.63, "largest_move_of_a_slab_atom_Å": 0.71, "the_last_copy_is_bonded": "H to 1 Al and 2 Ti", "the_last_copy's_wavenumbers_cm-1": "785 1082 1521", "structure_Å": "H 5.20 5.59 0.27; H 2.91 5.47 0.29; H 4.00 1.50 1.85; H 2.79 3.00 0.34; H 1.57 4.21 -0.17; H 7.01 2.55 0.37; H 4.00 6.96 1.82; H 5.60 1.39 -0.23; H 1.87 1.33 -0.07; H 8.23 4.09 1.87; H -0.11 4.80 1.64; H 6.58 7.01 -0.11; H 1.51 6.94 -0.06; H 0.07 1.48 1.97; H 5.19 8.39 0.24; H 2.86 8.41 0.25; H 8.39 6.87 1.82; H 6.97 0.07 0.26; H -0.18 7.28 2.03; H -0.17 9.78 1.99; H 9.32 2.61 0.32; H 1.55 9.85 -0.08; H -1.99 9.84 -0.06; H 10.25 4.27 -0.10; H -0.15 8.39 -0.36; H 9.27 0.08 0.30; H 8.37 9.83 1.89; H 4.04 9.86 1.81; H -1.91 6.95 -0.06; H 10.65 1.37 -0.20; H 6.54 9.80 -0.07; H 6.48 4.25 -0.17"}}], "denser_layers": "The search stopped at our limit of 24 copies a nm². The last rows may lie past any real saturation.", "run_times": ["a search for a fragment's layers with the learned potential PET-MAD (116 atoms): 2,488 s on 16 vCPUs (AMD EPYC).", "anneals by molecular dynamics, and relaxations with a learned potential, and not DFT, 10 runs (85 to 116 atoms): 88 to 141 s each on one shared H100.", "relaxations with a learned potential, and not DFT, 10 runs (85 to 116 atoms): 1 to 2 s each on one shared H100.", "rev-vdW-DF2 relaxation of a slab in our DFT code, 41 runs (84 to 116 atoms): 24 to 143 s each on 16 vCPUs (AMD EPYC, Intel Xeon).", "rev-vdW-DF2 single point on a slab in our DFT code, with a search for lower electronic states, 12 runs (84 to 116 atoms): 16 to 403 s each on 16 vCPUs (AMD EPYC).", "r²SCAN+rVV10 single point on a slab in our DFT code, with a search for lower electronic states, 11 runs (84 to 116 atoms): 80 to 240 s each on 16 vCPUs (AMD EPYC).", "optB88-vdW single point on a slab in our DFT code, with a search for lower electronic states, 11 runs (84 to 116 atoms): 35 to 84 s each on 16 vCPUs (AMD EPYC, Intel Xeon).", "RPBE single point on a slab in our DFT code, with a search for lower electronic states, 11 runs (84 to 116 atoms): 23 to 59 s each on 16 vCPUs (AMD EPYC).", "rev-vdW-DF2 force constants of an adsorbate by finite differences in our DFT code, 10 runs (85 to 116 atoms): 84 to 111 s each on 16 vCPUs (AMD EPYC)."]}